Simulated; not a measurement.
{"formula": "NaBaPuCl6", "space_group": "P-31c", "property": "magnetic ground state among collinear orders", "method": {"name": "r²SCAN+U (U = 1 eV on Pu)", "program": "dft", "known_error": "Our tests don't give its error for the magnetic order of a compound of Np or Pu, and it can choose the wrong order, or give one to a crystal that really has none."}, "notes": ["The moments are spins alone, and a site's is that within a sphere whose radius is about 0.4 of its atom's shortest bond.", "The values with spin–orbit coupling rest on a further run, with no atom moved and the spins started along c. All the others leave it out. A small change in an actinide's spin doesn't show that the coupling matters little.", "The moments on plutonium are the spins alone, without the orbital moment, which opposes the spin and is usually as large or larger. The real moments on plutonium, and their order, may be quite different, or they may vanish. With five 5f electrons plutonium's real moment is about 1 μB at most, and with six it is zero, so a larger spin here doesn't mean a larger real moment.", "This is the lowest state found from nine collinear starts.", "With spin–orbit coupling a gap in r²SCAN+U is usually too narrow, so it needn't be nearer the real one than the gap without."], "caution": "Some of these results are doubtful; see the notes after them.", "values": {"magnetic_order": "ferromagnetic", "kind_of_order_is_decided_in_this_method": false, "net_moment_μB_per_formula_unit": 5.0, "magnetisation_T": 0.2, "site_moments_μB": {"Pu": 4.72}, "with_spin_orbit": {"sizes_of_spin_moments_μB": {"Pu": 4.56}, "net_spin_moment_μB_per_formula_unit": 4.85}, "without_it_on_the_same_k_points": {"sizes_of_spin_moments_μB": {"Pu": 4.72}, "net_spin_moment_μB_per_formula_unit": 5.0}}, "structure": {"cell": {"a": 7.127, "c": 13.211}, "sites": [["Na", "2c", "1/3", "2/3", 0.25], ["Ba", "2b", 0, 0, 0], ["Pu", "2d", "2/3", "1/3", 0.25], ["Cl", "12i", 0.0059, 0.3587, 0.6339]], "relaxed_in": "r²SCAN+U (U = 1 eV on Pu)", "starting_structure": "a calculated one from the Alexandria database"}, "ground_state": {"method": "r²SCAN+U", "program": "dft", "energy_above_hull_meV_per_atom": 41}, "notes_on_the_results": {"notes": ["The magnetic order is undecided, since the lowest states are too close to rank with confidence. One of them has opposed spins and no net moment, and the values are for another. The spins lie 7.1 Å or more apart and hardly couple, so they would be paramagnetic at all but the lowest temperatures.", "An order of the f orbitals strains the crystal by up to 0.5% and shifts atoms by up to 0.01 Å, which is averaged out in the structure that is given. Before that averaging, Pu has 6 Cl (4 at 2.73 and 2 at 2.75 Å).", "The electrons with a U may settle in several states, and this is the lowest that a search found in this cell. The orbitals with a U have less symmetry than the starting structure, and the atoms were free to follow. A run that starts from free atoms' orbitals, with high parallel spins, ends instead in a metal. That lies 58 meV per atom above the lowest state that a search of the orbitals finds, with both on a starting guess that a learned potential had relaxed and DFT hadn't."]}}